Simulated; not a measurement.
{"formula": "DyCrO4", "space_group": "I4_122", "property": "magnetic ground state among collinear orders", "method": {"name": "r²SCAN+U (U = 1 eV on Cr)", "program": "our DFT code", "known_error": "On oxides and halides with a U in our tests, it told rightly whether a magnet has a net moment or is an antiferromagnet in 158 of 184, missed measured ordered moments by 0.3 μB on average, and gave an order to 10 of 11 that really have none. Its competing phases and elements may have used one too. Put on one zero, their energies agreed within 0.13 meV per atom in nine of ten, but about one magnetic run in fifty ended in another state."}, "notes": ["The moments are spins alone, and a site's is that within a sphere whose radius is about 0.4 of its atom's shortest bond.", "Dy is calculated as trivalent, with its 4f electrons held in the core, so their moment and levels are left out. Its PAW file is pslibrary's, regenerated with an added f projector that was set by agreement with VASP.", "With a U, an order of the d orbitals can distort a crystal far more than it really does."], "caution": "Some of these results are doubtful; see the notes after them.", "values": {"magnetic_order_without_4f_moments": "ferromagnetic", "kind_of_order_is_decided_in_this_method": true, "net_moment_without_4f_moments_μB_per_formula_unit": 1.0, "magnetisation_without_4f_moments_T": 0.15, "site_moments_without_4f_moments_μB": {"Cr": 0.8}, "list_of_orders": [{"order": "parallel spins", "energy_meV_per_magnetic_atom": 0}, {"order": "spins opposed in 1/4 of the Cr–Cr pairs at 3.88 Å, 1/4 at 5.87 Å and half at 5.91 Å", "energy_meV_per_magnetic_atom": 4.3}, {"order": "spins opposed in 1/4 of the Cr–Cr pairs at 3.88 Å, 3/4 at 5.87 Å and half at 5.91 Å", "energy_meV_per_magnetic_atom": 4.8}, {"order": "spins opposed in half of the Cr–Cr pairs at 3.88 Å, half at 5.87 Å and half at 5.91 Å", "energy_meV_per_magnetic_atom": 7.8}, {"order": "spins opposed in all of the Cr–Cr pairs at 3.88 Å, all at 5.87 Å and none at 5.91 Å", "energy_meV_per_magnetic_atom": 15.1}]}, "structure": {"cell": {"a": 7.106, "c": 6.232}, "sites": [["Dy", "4a", 0, 0, 0], ["Cr", "4b", 0, 0, 0.5], ["O", "16g", 0.005, 0.6829, 0.9243]], "relaxed_in": "r²SCAN+U (U = 1 eV on Cr)", "starting_structure": "a measured one from the Crystallography Open Database"}, "ground_state": {"method": "r²SCAN+U", "program": "our DFT code", "energy_above_hull_meV_per_atom": 0}, "notes_on_the_results": {"notes": ["By their coarse meshes of k-points, the list's energies can be several meV off.", "The crystal's structure is within 0.1 Å of space group I4_1/amd.", "The crystal's relaxation began in space group I4_1/amd with 12 atoms in the primitive cell, and didn't keep that symmetry.", "This is the lowest state found from 13 collinear starts. The list's distances and energies, per Cr, are from rougher runs with fewer k-points, on the structure relaxed from parallel spins. With the two compared states relaxed and with the full k-points, the best other state of short period lies 4.8 meV per Cr higher. An order that turns over less often, as with two layers up and two down, lies closer to parallel spins, at +4.2 meV per Cr with the full k-points, but isn't counted as the best other state. The list leaves out further states, from +8.6 up.", "The electrons with a U may settle in several states, and this is the lowest that a search found in this cell. The orbitals with a U have less symmetry than the starting structure, and the atoms were free to follow. A run that starts from free atoms' orbitals, with high parallel spins, ends instead in a metal. That lies 5 meV per atom above the lowest state that a search of the orbitals finds, with both on a starting guess that a learned potential had relaxed and DFT hadn't.", "In our tests on oxides of tetravalent or pentavalent Cr, so narrow a gap in r²SCAN with a U was typically a quarter of HSE06's. So it may be several times too narrow, though the only one that we could set against measurement was too wide."]}}